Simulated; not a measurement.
{"formula": "ScRu2", "space_group": "P6_3/mmc", "property": "Mössbauer parameters", "of": {"nucleus": "99Ru"}, "method": {"name": "r²SCAN", "program": "dft", "known_error": "In our tests its isomer shifts missed 11 measured ones by 0.06 mm/s on average, of a range of 1.9."}, "notes": ["The parameters are for atoms at rest. Velocities are for the γ ray of 89.4 keV. The coupling is eQVzz, for the excited level's tabulated quadrupole moment Q of +231 mb (Stone, IAEA, INDC(NDS)-0833, 2021). A site's number counts its element's sites in the structure's order.", "The isomer shift is against Ru metal, from the density at the nucleus by a straight line that is fitted to the measured shifts of 11 sites. Four of those are complex ions, which we calculated in salts of our own choice. We haven't compared this nucleus's calculated couplings with measured ones."], "values": {"sites": {"Ru1": {"isomer_shift_mm_per_s": 0.06, "quadrupole_coupling_mm_per_s": -0.56, "Vzz_1e21_V_per_m2": -7.22, "asymmetry": 0, "Vzz_axis": "along c"}, "Ru2": {"isomer_shift_mm_per_s": 0.23, "quadrupole_coupling_mm_per_s": 0.12, "Vzz_1e21_V_per_m2": 1.55, "asymmetry": 0.08, "Vzz_axis": "at right angles to c"}}, "mean_isomer_shift_mm_per_s": 0.19}, "structure": {"cell": {"a": 5.096, "c": 8.607}, "sites": [["Sc", "4f", "1/3", "2/3", 0.0682], ["Ru", "2a", 0, 0, 0], ["Ru", "6h", 0.828, 0.656, 0.25]], "relaxed_in": "r²SCAN", "starting_structure": "a calculated one from the Materials Project"}, "ground_state": {"method": "r²SCAN", "program": "dft", "energy_above_hull_meV_per_atom": 0, "magnetic_order": "none"}, "notes_on_the_results": {"notes": ["At Ru2, a coarser mesh of k-points changes the quadrupole coupling by 0.03 mm/s.", "By Löwdin's projections, Ru1's d orbitals hold 7.36 electrons, and dxy + dx²−y² − (dxz + dyz)/2 − dz² is +0.16, with z along the axis of Vzz; Ru2's d orbitals hold 7.31 electrons, and dxy + dx²−y² − (dxz + dyz)/2 − dz² is +0.22, with z along the axis of Vzz. These counts move charge from anions to cations, so they compare only between sites with like neighbours, and to about 0.03 electron. A positive imbalance makes Vzz more positive, but uneven p orbitals, which aren't counted, often outweigh it."]}, "run_times": {"this_property": ["r²SCAN single point with electric field gradients (12 atoms, 1,352 k-points): 8 s on 16 vCPUs (AMD EPYC).", "r²SCAN single point with electric field gradients (12 atoms, 600 k-points): 16 s on 4 vCPUs (AMD EPYC).", "r²SCAN single point (12 atoms, 600 k-points): 23 s on 4 vCPUs (AMD EPYC).", "Together these used 4.7 vCPU-minutes."]}}